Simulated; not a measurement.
{"formula": "BaMnSb2", "space_group": "I4/mmm", "property": "surface energy and work function", "of": {"face": "(1 0 1)", "terminations": ["Sb, with Sb at 0.80 Å and Mn at 1.09 Å beneath it as cut", "Sb, with Mn at 0.29 Å beneath it as cut"]}, "method": {"name": "r²SCAN+rVV10 on a slab", "program": "dft", "known_error": "In our r²SCAN tests on four faces of Fe and Ni, work functions were 0.25 to 1.0 eV too low, and Fe's mean surface energy matched measurement; other magnets' are untested."}, "notes": ["The slab was started in the crystal's magnetic order, and no other was tried at the face.", "The surface stress is rough: in our test on one face of a metal, it went from 0.8 to 1.9 N/m with the mesh and the thickness.", "The moments are sizes, for each element's outermost atoms, however deep those lie. Each is within a sphere whose radius is about 0.4 of its atom's shortest bond, so a change in that bond at the face changes the value by that alone.", "The cut breaks 10.8 Ba–Sb (3.56 to 3.59 Å), 3.6 Mn–Mn (3.15 Å), 3.6 Mn–Sb (2.76 Å) and 3.6 Sb–Sb (3.15 Å) bonds per nm², for the two new faces together.", "The slab's two sides differ, so its energy and stress are their means, and any pair of numbers is in the order of the terminations.", "The slab is bare and stoichiometric. A learned potential (PET-OMat) chose its cut and starting positions, from which r²SCAN+rVV10 relaxed it, with its middle held. A reconstruction may have been missed, and no other thickness was tried.", "The values leave out spin–orbit coupling.", "The remaining notes are on the crystal's structure and ground state.", "A real form can lie above another if it is made at high pressure or temperature. DFT can also misrank two forms, as r²SCAN puts rutile above anatase, and hcp Co above bcc.", "r²SCAN+rVV10 can give a metal moments that are too large, or that the real one lacks, and can choose the wrong order."], "caution": "The crystal's structure or ground state is in some doubt; see the notes after the results.", "structure": {"cell": {"a": 4.45, "c": 24.532}, "sites": [["Ba", "4e", 0, 0, 0.1131], ["Mn", "4d", 0, 0.5, 0.25], ["Sb", "4c", 0, 0.5, 0], ["Sb", "4e", 0, 0, 0.3163]], "relaxed_in": "r²SCAN+rVV10", "starting_structure": "a calculated one from the Materials Project", "slab": {"atoms": 48, "thickness_A": 13.1, "surface_cell": {"a": 4.45, "b": 24.93, "gamma": 90.0}}}, "values": {"mean_surface_energy_J_per_m2": 0.77, "work_function_eV": [4.46, 3.37], "mean_tensile_surface_stress_averaged_over_directions_N_per_m": 0.3, "outer_atoms_move_out_from_slab_middle_A": [{"Sb": -0.05}, {"Sb": 0.08}], "moment_within_spheres_of_topmost_atoms_μB": [{"Mn": 4.13}, {"Mn": 4.15}], "their_moment_within_spheres_in_the_crystal_μB": [{"Mn": 4.16}, {"Mn": 4.16}]}, "ground_state": {"method": "r²SCAN+rVV10", "program": "dft", "energy_above_hull_meV_per_atom": 10, "magnetic_order": "antiferromagnetic"}, "notes_on_the_results": {"notes": ["Another cut of this face gives 0.78 J/m².", "The remaining notes are on the crystal's structure and ground state.", "The crystal lies 10 meV per atom above another structure of this formula, one from our own calculations in space group Imm2.", "The ground state's bands, in r²SCAN+rVV10, touch or overlap only slightly, and that functional can close a real gap."]}, "run_times": {"this_property": ["The learned potential PET-OMat, first guess at the structure, which DFT may not use (16 atoms): 10 s on 4 vCPUs (Intel Xeon).", "The learned potential PET-OMat, screening and relaxations of candidate slabs, 3 runs (at most 96 atoms): from 45 s (1 face) to 5.2 min (12 faces) on 16 vCPUs (AMD EPYC), summing to 8.1 min.", "r²SCAN+rVV10 relaxation in a fixed cell, 5 runs (spin-polarised, cell with vacuum): from 80 s (16 atoms, 81 k-points, 5 steps) to 7.5 min (48 atoms, 18 k-points, 6 steps) on 16 vCPUs, summing to 26 min.", "r²SCAN+rVV10 relaxation in a fixed cell (64 atoms, 18 k-points, spin-polarised, cell with vacuum, 7 steps): 5.0 min on 32 vCPUs (AMD EPYC).", "r²SCAN+rVV10 single point, 10 runs (spin-polarised): from 27 s (16 atoms, 507 k-points) to 27 min (64 atoms, 26 k-points, cell with vacuum) on 16 vCPUs, summing to 54 min.", "Together these used 26 vCPU-hours.", "These runs were for 6 cuts of its faces together."]}}